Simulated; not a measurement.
{"material": "amorphous SiO₂/largely crystalline HfO₂ with an oxide layer of 75% P and 25% Ti", "family": "dipole layers between amorphous silica and largely crystalline hafnia", "design": {"dopant": "P", "codopant": "Ti", "share": 25}, "added_cations_1e14_per_cm2": {"P": 5.44, "Ti": 1.81}, "method": "Learned potentials made this structure. NEP89 quenched the two films, and PET-MAD relaxed them, and then, with every mass set to 25 u, melted the middle of the stack at 5000 K, held it at 3200 K for 4.5 ps, cooled it to 1400 K in 9 ps and then to 100 K, and relaxed it. r²SCAN at 500 eV (PAW, Γ point, dipole correction) then relaxed it for up to 12 steps, towards 0.12 eV/Å. Atoms tagged 0 stayed where the potentials put them, and those tagged 2 moved as one body. The undoped stacks' and crystalline oxides' values were calculated beforehand in the DFT code, with the same PAW files. A threshold shift is the vacuum step of a blank, which is the same stack with a layer of HfO₂, less this stack's. Each film's order is measured by the strongest Bragg peak of its outermost 12 cations, which is 1 in a perfect crystal. With only that many atoms, even a glass has a sizeable peak by chance. They are mostly atoms that are held during the melt, so either film can be less ordered nearer the layer. A cell counts only if a chain of bonds to oxygen joins the silica to the hafnia. By our own rule, a bond is within 1.25 times the sum of two covalent radii, or 3.1 Å for Ag, Cd, Hg, Tl, Pb, Bi and Po. This test wasn't applied to the blank's cells, or to those of the check against measurements. In trials with P alone, no chain of bonds joined the silica to the hafnia in 3 of 16 cells. The shift of such a cell is that of two separate faces with the oxide between them, and not of a bonded gate stack.", "check_against_measurements": "This method missed its check: for six elements, differences between mean shifts were 0.32 V off, where 0.25 was allowed and predicting no change gives 0.44. That supports a large change's direction, and not its size. The other quantities are unchecked. No measured shift was compared for P. Measured with Ti alone, in other stacks: about +0.25 V for 1 nm of its oxide (Maeng et al., Applied Physics Letters 96, 082905, 2010).", "limits": "There is no silicon channel, gate metal or fixed charge, and the layer was put at the interface by hand. The potentials have no explicit long-range electrostatics. PET-MAD's energies favour large dipoles more than r²SCAN's do, so it probably exaggerates differences between layers. The slab's free faces can set its gap. The melt's height is fixed by an assumed volume for each oxide, which the added thickness mostly repeats.", "zero_of_the_shifts": "The blank only adds HfO₂ to HfO₂, which should shift nothing, yet its vacuum step lies 0.26 ± 0.05 V from that of the stack with no layer, for an unknown cause. So the zero of these shifts is unsure by about that much, and those from the blank were mostly more negative than the measured ones.", "threshold_shift_of_all_cells_V": {"mean": -0.419, "standard_error": 0.09, "cells": 112, "mean_from_the_stack_with_no_layer": -0.178}, "r2SCAN": {"vacuum_step_hafnia_less_silica_eV": -0.481, "slab_gap_eV": 3.319, "highest_filled_state_shares": {"O": 0.94, "Si": 0.0, "Hf": 0.06, "P": 0.0, "Ti": 0.0}, "lowest_empty_state_shares": {"O": 0.2, "Si": 0.0, "Hf": 0.03, "P": 0.01, "Ti": 0.76}, "threshold_shift_V": -1.038, "largest_force_left_eV_per_angstrom": 0.119, "dopants": {"P": {"effective_coordination_number": 3.88, "oxygen_bond_angstrom": 1.534, "share_of_its_oxygens_on_Si": 0.09, "share_of_its_oxygens_on_Hf": 0.73}, "Ti": {"effective_coordination_number": 4.0, "oxygen_bond_angstrom": 1.855, "share_of_its_oxygens_on_Si": 0.0, "share_of_its_oxygens_on_Hf": 0.78}}, "strongest_Bragg_peak_of_the_outermost": {"Hf": 1.0, "Si": 0.48}, "fewest_bonds_to_cut_to_part_the_films": 2, "Si_O_Si_bridges": 47, "oxygens_on_one_Si": 2, "O_O_bonds": 0}, "structure_from_the_learned_potentials": {"cell_angstrom": [10.5, 10.5, 30.0], "elements": "O Si O Si O O O Si O O Si Si O O Si Si O Si O Si O O O O O O Si O O Si Si O Si O O O O O O O O O Si O Si Si Si Si O O O O O O O O Si Si O O O O Si Si O O Si O O O O Si O O Hf O Hf O O O O O O O Hf Hf O Hf O O O O O O O O O O O Hf O Hf O O O Hf Hf O Hf O Hf O O O O Hf O O O O O Hf Hf Hf O Hf O Hf O O O O O Hf Hf O Hf Hf Hf O Hf O Hf O P O P O O O O O P O O P O Ti O O O O P O O Ti O O O O P", "tags": "100110101110011100010110001110011100100000011001011110001000101100111110121121111111111222122111222222212111222122212121222111112221211222211122111111111111111111111111111", "positions_angstrom": [[6.072, 1.19, 12.153], [8.084, 5.656, 6.51], [2.458, 1.23, 7.707], [0.78, 1.765, 11.775], [4.064, 6.1, 9.828], [4.621, 7.228, 5.416], [2.55, 3.145, 9.727], [8.967, 0.831, 7.095], [4.021, 7.307, 12.136], [5.778, 8.023, 10.267], [3.062, 3.48, 11.23], [7.81, 8.662, 6.712], [7.625, 8.585, 8.345], [8.321, 6.671, 10.457], [3.129, 6.406, 11.121], [6.564, 9.148, 9.425], [8.011, 5.58, 8.139], [2.859, 3.557, 5.678], [8.404, 7.239, 6.184], [8.124, 6.427, 12.054], [5.014, 1.647, 7.153], [8.809, 7.704, 12.719], [9.959, 2.67, 11.744], [6.356, 9.006, 6.08], [0.539, 3.223, 7.875], [4.599, 8.04, 7.879], [5.998, 2.482, 11.169], [9.347, 4.323, 9.932], [6.524, 6.487, 12.332], [5.016, 5.669, 5.83], [3.93, 6.607, 8.305], [7.321, 10.056, 10.539], [1.233, 7.39, 9.122], [2.702, 4.979, 11.719], [9.648, 1.973, 6.146], [4.716, 5.544, 7.407], [0.923, 0.852, 10.437], [10.43, 6.488, 8.863], [6.643, 5.344, 5.746], [5.637, 10.237, 8.669], [2.336, 6.854, 8.063], [2.965, 3.714, 7.289], [6.07, 1.26, 8.3], [7.363, 3.283, 11.406], [5.571, 7.71, 11.855], [10.417, 3.417, 6.356], [4.815, 8.59, 6.35], [9.411, 9.142, 12.394], [9.85, 0.458, 8.389], [9.869, 9.404, 10.866], [8.341, 10.291, 12.838], [2.162, 2.495, 12.128], [1.799, 7.19, 10.643], [3.967, 4.629, 5.083], [7.546, 1.38, 7.653], [0.984, 8.976, 8.954], [6.897, 10.313, 12.09], [3.644, 0.997, 6.564], [3.87, 9.921, 6.134], [9.304, 4.615, 6.126], [4.636, 3.274, 11.506], [1.226, 3.705, 5.374], [9.052, 5.791, 9.328], [8.886, 3.796, 11.385], [8.76, 9.914, 6.307], [3.258, 1.998, 5.318], [0.111, 10.181, 9.616], [5.972, 9.089, 12.6], [5.922, 2.175, 9.595], [8.875, 5.047, 12.412], [0.511, 0.96, 13.145], [2.073, 2.758, 8.241], [8.223, 5.436, 20.391], [3.232, 9.096, 23.096], [7.464, 9.595, 18.632], [1.276, 9.573, 18.775], [1.48, 7.982, 23.381], [1.131, 7.915, 21.299], [10.249, 2.942, 15.532], [10.336, 4.491, 19.514], [5.138, 0.93, 16.674], [8.14, 2.671, 20.973], [6.265, 0.736, 19.02], [3.625, 6.852, 15.643], [3.027, 1.232, 20.857], [3.512, 6.542, 20.67], [8.398, 10.306, 20.409], [10.231, 0.069, 24.484], [8.479, 4.167, 24.91], [4.978, 4.166, 24.917], [9.14, 10.001, 17.5], [8.482, 1.361, 24.859], [1.483, 9.421, 24.908], [4.959, 7.86, 21.339], [8.707, 7.786, 21.355], [3.586, 10.097, 19.779], [10.23, 9.097, 23.095], [8.479, 9.419, 24.91], [4.98, 6.609, 24.86], [3.232, 5.316, 24.486], [10.227, 1.319, 22.899], [3.232, 0.066, 24.487], [1.477, 6.61, 24.853], [5.793, 5.119, 16.345], [1.476, 1.362, 24.856], [8.536, 3.719, 19.32], [10.207, 6.344, 20.708], [7.388, 3.086, 15.912], [6.731, 0.067, 24.486], [3.233, 3.847, 23.095], [8.479, 2.731, 23.384], [8.911, 2.211, 18.027], [6.726, 3.848, 23.096], [3.232, 1.32, 22.904], [4.981, 9.418, 24.913], [1.822, 3.905, 19.445], [6.725, 6.57, 22.904], [6.379, 9.26, 16.968], [6.728, 9.098, 23.094], [1.763, 2.792, 21.141], [10.23, 6.569, 22.9], [8.479, 7.982, 23.384], [6.729, 5.316, 24.488], [3.136, 8.712, 15.639], [5.017, 1.978, 21.23], [8.863, 1.473, 16.247], [5.128, 5.498, 20.382], [10.421, 9.434, 20.75], [1.483, 4.168, 24.91], [3.232, 6.57, 22.902], [4.984, 1.36, 24.862], [3.332, 2.302, 19.091], [8.482, 6.608, 24.854], [3.642, 5.102, 16.57], [6.678, 6.728, 20.762], [10.231, 3.845, 23.095], [4.98, 7.98, 23.385], [1.482, 2.731, 23.382], [10.231, 5.316, 24.483], [1.117, 3.226, 17.597], [6.88, 1.177, 20.87], [1.31, 0.177, 21.119], [4.979, 2.73, 23.387], [6.729, 1.322, 22.902], [5.928, 10.318, 15.965], [4.232, 3.186, 16.795], [9.039, 5.893, 16.285], [2.172, 10.109, 14.449], [7.219, 0.464, 15.402], [1.967, 4.341, 15.55], [10.377, 0.254, 15.394], [6.462, 3.507, 18.228], [6.836, 4.149, 16.83], [1.219, 8.326, 16.359], [3.376, 9.526, 17.415], [0.71, 10.368, 14.199], [3.059, 5.185, 18.423], [4.858, 2.156, 18.02], [1.724, 5.517, 20.716], [8.107, 5.034, 17.389], [3.037, 7.766, 19.123], [4.931, 9.65, 15.018], [0.718, 3.846, 16.274], [10.452, 5.232, 16.609], [6.868, 7.882, 19.218], [10.418, 8.604, 17.516], [0.151, 9.112, 13.47], [9.151, 7.296, 16.821], [8.482, 5.668, 14.964], [10.111, 7.789, 19.218], [2.807, 9.233, 18.806]]}, "structure_after_r2SCAN": {"cell_angstrom": [10.5, 10.5, 30.0], "elements": "O Si O Si O O O Si O O Si Si O O Si Si O Si O Si O O O O O O Si O O Si Si O Si O O O O O O O O O Si O Si Si Si Si O O O O O O O O Si Si O O O O Si Si O O Si O O O O Si O O Hf O Hf O O O O O O O Hf Hf O Hf O O O O O O O O O O O Hf O Hf O O O Hf Hf O Hf O Hf O O O O Hf O O O O O Hf Hf Hf O Hf O Hf O O O O O Hf Hf O Hf Hf Hf O Hf O Hf O P O P O O O O O P O O P O Ti O O O O P O O Ti O O O O P", "tags": "100110101110011100010110001110011100100000011001011110001000101100111110121121111111111222122111222222212111222122212121222111112221211222211122111111111111111111111111111", "positions_angstrom": [[6.064, 1.196, 12.146], [8.084, 5.656, 6.51], [2.458, 1.23, 7.707], [0.797, 1.748, 11.847], [4.068, 6.105, 9.825], [4.621, 7.228, 5.416], [2.561, 3.144, 9.719], [8.967, 0.831, 7.095], [4.012, 7.313, 12.136], [5.773, 8.039, 10.279], [3.075, 3.479, 11.224], [7.81, 8.662, 6.712], [7.625, 8.585, 8.345], [8.322, 6.661, 10.463], [3.132, 6.407, 11.121], [6.569, 9.154, 9.434], [8.011, 5.58, 8.139], [2.859, 3.557, 5.678], [8.404, 7.239, 6.184], [8.112, 6.439, 12.061], [5.014, 1.647, 7.153], [8.785, 7.722, 12.723], [9.974, 2.667, 11.861], [6.356, 9.006, 6.08], [0.539, 3.223, 7.875], [4.599, 8.04, 7.879], [6.013, 2.489, 11.169], [9.383, 4.332, 9.993], [6.512, 6.505, 12.333], [5.016, 5.669, 5.83], [3.93, 6.607, 8.305], [7.323, 10.05, 10.557], [1.232, 7.39, 9.125], [2.707, 4.976, 11.708], [9.648, 1.973, 6.146], [4.716, 5.544, 7.407], [0.886, 0.872, 10.468], [10.43, 6.488, 8.863], [6.643, 5.344, 5.746], [5.637, 10.237, 8.669], [2.336, 6.854, 8.063], [2.965, 3.714, 7.289], [6.07, 1.26, 8.3], [7.392, 3.265, 11.402], [5.557, 7.731, 11.869], [10.417, 3.417, 6.356], [4.815, 8.59, 6.35], [9.411, 9.158, 12.446], [9.85, 0.458, 8.389], [9.886, 9.403, 10.906], [8.33, 10.311, 12.862], [2.191, 2.488, 12.121], [1.799, 7.183, 10.64], [3.967, 4.629, 5.083], [7.546, 1.38, 7.653], [0.984, 8.976, 8.954], [6.89, 10.319, 12.11], [3.644, 0.997, 6.564], [3.87, 9.921, 6.134], [9.304, 4.615, 6.126], [4.654, 3.295, 11.484], [1.226, 3.705, 5.374], [9.057, 5.778, 9.342], [8.91, 3.795, 11.447], [8.76, 9.914, 6.307], [3.258, 1.998, 5.318], [0.105, 10.181, 9.639], [5.942, 9.109, 12.625], [5.931, 2.175, 9.593], [8.837, 5.057, 12.465], [0.669, 0.911, 13.218], [2.073, 2.758, 8.241], [8.44, 5.469, 20.798], [3.502, 9.132, 23.563], [7.7, 9.643, 19.043], [1.481, 9.6, 19.193], [1.75, 8.018, 23.849], [1.401, 7.946, 21.76], [10.488, 2.915, 15.981], [10.574, 4.496, 19.999], [5.334, 0.914, 17.138], [8.389, 2.692, 21.398], [6.53, 0.772, 19.478], [3.751, 6.902, 15.986], [3.293, 1.288, 21.308], [3.74, 6.678, 21.163], [8.679, 10.332, 20.815], [10.501, 0.105, 24.951], [8.749, 4.203, 25.378], [5.248, 4.202, 25.385], [9.379, 10.023, 17.864], [8.752, 1.397, 25.326], [1.752, 9.457, 25.375], [5.227, 7.953, 21.807], [8.971, 7.81, 21.819], [3.802, 10.225, 20.084], [10.5, 9.133, 23.562], [8.749, 9.455, 25.377], [5.25, 6.646, 25.328], [3.502, 5.352, 24.954], [10.497, 1.356, 23.367], [3.502, 0.102, 24.954], [1.747, 6.647, 25.32], [6.034, 5.155, 16.737], [1.746, 1.398, 25.324], [8.779, 3.743, 19.751], [10.451, 6.367, 21.164], [7.575, 3.089, 16.317], [7.0, 0.103, 24.954], [3.503, 3.883, 23.563], [8.748, 2.767, 23.852], [9.099, 2.224, 18.414], [6.996, 3.884, 23.564], [3.502, 1.356, 23.372], [5.251, 9.454, 25.381], [2.078, 3.96, 19.876], [6.995, 6.606, 23.372], [6.582, 9.266, 17.399], [6.998, 9.134, 23.562], [2.04, 2.839, 21.588], [10.5, 6.605, 23.367], [8.749, 8.018, 23.851], [6.999, 5.352, 24.956], [3.25, 8.749, 15.966], [5.287, 1.991, 21.699], [9.049, 1.49, 16.629], [5.321, 5.605, 20.814], [10.695, 9.472, 21.205], [1.753, 4.205, 25.377], [3.501, 6.606, 23.37], [5.254, 1.397, 25.33], [3.607, 2.408, 19.557], [8.751, 6.644, 25.321], [3.873, 5.132, 16.919], [6.922, 6.777, 21.212], [10.501, 3.881, 23.562], [5.25, 8.016, 23.852], [1.752, 2.767, 23.85], [10.501, 5.353, 24.95], [1.33, 3.188, 18.067], [7.147, 1.184, 21.336], [1.594, 0.2, 21.579], [5.249, 2.766, 23.854], [6.999, 1.358, 23.37], [6.107, 10.315, 16.395], [4.482, 3.216, 17.203], [9.307, 5.871, 16.69], [2.183, 9.954, 14.612], [7.389, 0.461, 15.811], [2.192, 4.287, 15.989], [10.413, 0.268, 15.476], [6.683, 3.551, 18.644], [7.052, 4.165, 17.239], [1.371, 8.397, 16.747], [3.532, 9.516, 17.756], [0.748, 10.323, 14.313], [3.219, 5.22, 18.714], [5.087, 2.195, 18.446], [1.996, 5.571, 21.124], [8.341, 5.031, 17.769], [3.281, 7.85, 19.574], [5.103, 9.668, 15.433], [0.954, 3.812, 16.74], [10.701, 5.203, 17.078], [7.127, 7.952, 19.689], [10.617, 8.602, 17.958], [0.121, 9.113, 13.551], [9.385, 7.263, 17.261], [8.841, 5.645, 15.332], [10.357, 7.787, 19.673], [3.017, 9.294, 19.181]]}, "notes_on_the_results": {"note": "This is one small cell. Its step scatters from cell to cell by 0.6 to 1.2 V, depending on the layer, so only the mean of many is a prediction. A state's shares are as the DFT code divides it among the atoms, and another division would give other shares. In 32 of the 112 cells in the mean, cutting 3 bonds or fewer would part the two films. The other 80 have a mean shift of −0.44 ± 0.11 V."}, "run_times": ["melt and quench of 2 cells with the learned potential PET-MAD, 64 runs (171 atoms): 2,286 to 6,537 s each on 4 vCPUs (AMD EPYC, Intel Xeon).", "r²SCAN relaxation, 127 runs (171 atoms): 95 to 1,172 s each on 16 vCPUs (AMD EPYC, Intel Xeon).", "HSE06 single point, 3 runs (171 atoms): 509 to 821 s each on 16 vCPUs (AMD EPYC, Intel Xeon)."]}